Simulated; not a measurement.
{"formula": "AgGaP2S6", "space_group": "C2", "property": "Seebeck coefficient against doping and temperature", "of": {"carriers": "electrons"}, "method": {"name": "Boltzmann equation at a constant relaxation time, on r²SCAN's bands with spin–orbit coupling and without rVV10", "program": "The DFT code and BoltzTraP2 26.3.1", "known_error": "In our only tests with gaps over 1 eV in r²SCAN, on three oxides and TiCoSb, whose gaps reach 2.2 eV, it fell short of all 14 measured coefficients, typically by a third."}, "notes": ["BoltzTraP2 interpolated the bands from 250 k-points that symmetry leaves distinct, and misses further points near the edges by about 2 meV.", "Each mass is that of one parabolic band with as many electrons and the same conductivity or Seebeck coefficient.", "The values without an axis are for grains of all orientations side by side. In so low a symmetry the axes are the conductivity's principal ones, which are found anew at each doping and temperature.", "While one sign of carrier conducts, the coefficient depends on how the relaxation time changes with energy, and not on its length. The second set of values has scattering in proportion to the density of states, which in doped crystals missed measurements by more, nearly always falling short, and sometimes had the wrong sign.", "Doping only moves the Fermi level in the static crystal's bands, which is crude at 10²¹ per cm³. Phonon drag and polarons are left out, and whether the crystal can be so doped or so heated isn't calculated.", "The remaining notes are on the crystal's structure and ground state.", "r²SCAN+rVV10 puts Cu's and Ag's filled d levels too high, so such a compound's gap is typically 0.6 to 1.1 eV too narrow, and can close."], "structure": {"cell": {"a": 6.043, "b": 10.476, "c": 6.781, "beta": 106.72}, "sites": [["Ag", "2a", 0, 0, 0], ["Ga", "2a", 0, 0.6658, 0], ["P", "4c", 0.0554, 0.3333, 0.1706], ["S", "4c", 0.2174, 0.5035, 0.2537], ["S", "4c", 0.2316, 0.6796, 0.7493], ["S", "4c", 0.2431, 0.3163, 0.7492]], "relaxed_in": "r²SCAN+rVV10", "starting_structure": "a calculated one, made by putting other elements into a structure from the Materials Project or the Crystallography Open Database and relaxing it with the learned potential PET-OMat"}, "values": {"net_doping_per_cm3": [1e+18, 1e+19, 1e+20, 1e+21], "seebeck_coefficient_microvolt_per_K": {"300 K": [-377, -190, -61, -53], "600 K": [-485, -292, -139, -82], "900 K": [-581, -387, -213, -101]}, "seebeck_coefficient_with_scattering_by_density_of_states_microvolt_per_K": {"300 K": [-321, -140, -16, 56], "600 K": [-413, -219, -52, 73], "900 K": [-487, -290, -107, 43]}, "seebeck_coefficient_by_axis_microvolt_per_K": {"best conducting": {"300 K": [-377, -190, -63, -67], "600 K": [-489, -296, -150, -102], "900 K": [-596, -402, -232, -121]}, "second": {"300 K": [-375, -188, -57, -42], "600 K": [-478, -285, -129, -62], "900 K": [-566, -372, -197, -81]}, "third": {"300 K": [-380, -193, -63, -36], "600 K": [-488, -295, -136, -60], "900 K": [-575, -380, -202, -81]}}, "conductivity_over_relaxation_time_1e18_per_ohm_m_s": {"300 K": [0.065, 0.63, 5.0, 20], "600 K": [0.052, 0.51, 4.0, 17], "900 K": [0.033, 0.33, 2.7, 14]}, "conductivity_over_relaxation_time_by_axis_1e18_per_ohm_m_s": {"best conducting": {"300 K": [0.077, 0.75, 5.9, 28], "600 K": [0.062, 0.6, 4.9, 25], "900 K": [0.041, 0.4, 3.5, 21]}, "second": {"300 K": [0.069, 0.66, 5.0, 17], "600 K": [0.053, 0.52, 3.9, 14], "900 K": [0.032, 0.32, 2.6, 11]}, "third": {"300 K": [0.05, 0.48, 4.0, 14], "600 K": [0.041, 0.4, 3.2, 11], "900 K": [0.026, 0.25, 2.1, 9.3]}}, "undoped_seebeck_coefficient_microvolt_per_K": {"900 K": -335}, "undoped_seebeck_coefficient_with_scattering_by_density_of_states_microvolt_per_K": {"900 K": -706}, "undoped_seebeck_coefficient_by_axis_microvolt_per_K": {"best conducting": {"900 K": -392}, "second": {"900 K": -142}, "third": {"900 K": -558}}, "undoped_conductivity_over_relaxation_time_1e18_per_ohm_m_s": {"900 K": 0.0018}, "undoped_conductivity_over_relaxation_time_by_axis_1e18_per_ohm_m_s": {"best conducting": {"900 K": 0.0022}, "second": {"900 K": 0.0021}, "third": {"900 K": 0.0012}}, "undoped_carriers_of_each_sign_per_cm3": {"900 K": 3.9e+16}, "fermi_level_above_the_conduction_band_bottom_eV": {"300 K": [-0.05, 0.02, 0.16, 0.35], "600 K": [-0.16, -0.04, 0.12, 0.32], "900 K": [-0.33, -0.15, 0.05, 0.28]}, "conductivity_mass_in_electron_masses": {"300 K": [0.43, 0.45, 0.57, 1.4], "600 K": [0.54, 0.56, 0.71, 1.7], "900 K": [0.85, 0.87, 1.0, 2.0]}, "seebeck_mass_in_electron_masses": {"300 K": [0.4, 0.41, 0.45, 1.8], "600 K": [0.47, 0.48, 0.59, 1.4], "900 K": [0.66, 0.67, 0.77, 1.2]}, "highest_power_factor_over_relaxation_time_1e10_W_per_m_K2_s": {"300 K": 5.6, "600 K": 11, "900 K": 16}, "doping_at_that_power_factor_per_cm3": {"300 K": 1e+21, "600 K": 8e+20, "900 K": 5e+20}, "seebeck_coefficient_at_that_power_factor_microvolt_per_K": {"300 K": -54, "600 K": -88, "900 K": -132}, "with_a_coefficient_of_at_least_100_microvolt_per_K": {"highest_power_factor_over_relaxation_time_1e10_W_per_m_K2_s": {"300 K": 2.4, "600 K": 10}, "doping_at_that_power_factor_per_cm3": {"300 K": 2e+19, "600 K": 4e+20}, "seebeck_coefficient_at_that_power_factor_microvolt_per_K": {"300 K": -139, "600 K": -101}}, "gap_of_these_bands_eV": 1.32}, "ground_state": {"method": "r²SCAN+rVV10", "program": "dft", "energy_above_hull_meV_per_atom": 18, "magnetic_order": "none"}, "notes_on_the_results": {"notes": ["The bands have a gap of 1.32 eV, against a gap of 1.33 eV without spin–orbit coupling.", "Within 0.3 eV of their bottom, the conduction bands have minima at Γ (one valley) and at a point near k = (0.6, 0.01, −0.43) (2 valleys, 0.28 eV higher). Here k is in the reciprocal axes of the conventional cell. Valleys with a barrier of under 15 meV between them count as one.", "The undoped values hang on the gap, and the coefficient above all on the assumption that electrons and holes have the same relaxation time. At 900 K they hold only for a perfect crystal, since a real one's defects can outnumber so few carriers. At 300 and 600 K the gap is too wide for the sums to give them.", "The highest power factor is sought among the dopings of 10¹⁷ to 10²¹ per cm³ that give the coefficient the carriers' own sign, and leave the Fermi level within 0.5 eV of the gap. At 300 and 600 K its coefficient is under 100 μV/K in size, so the carriers' own conduction of heat would leave a poor thermoelectric.", "The remaining notes are on the crystal's structure and ground state.", "The crystal lies 18 meV per atom above another structure of this formula, one built by analogy with a form of AgGaP₂Se₆, in space group Pbca."]}, "run_times": {"this_property": ["r²SCAN single point, 2 runs (10 atoms): 10 s (48 k-points) and 17 s (180 k-points) on 4 vCPUs (AMD EPYC).", "r²SCAN single point with band energies (10 atoms, 48 k-points, bands at 118 k-points): 10 s on 16 vCPUs (AMD EPYC).", "r²SCAN single point with band energies (10 atoms, 48 k-points, bands at 20 k-points): 11 s on 4 vCPUs (AMD EPYC).", "r²SCAN+SOC single point with band energies, 3 runs (10 atoms, 48 k-points): from 18 s (bands at 55 k-points) to 70 s (bands at 82 k-points) on 16 vCPUs (Intel Xeon), summing to 2.3 min.", "BoltzTraP2, band interpolation and Boltzmann transport (10 atoms, 8 bands, 250 irreducible k-points): 5 s on 4 vCPUs (Intel Xeon).", "BoltzTraP2, band interpolation and search for valleys (10 atoms, 8 bands, 250 irreducible k-points): 3 s on 4 vCPUs (Intel Xeon).", "Together these used 42 vCPU-minutes."]}}